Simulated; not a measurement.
{"formula": "Ta3PdAg", "space_group": "I4mm", "property": "electric field gradients and quadrupole couplings", "method": {"name": "r²SCAN", "program": "our DFT code", "known_error": "In our tests on 74 crystals, 83 quadrupole couplings of various elements lay typically 10% from the measured ones, and within 25% four times in five, though small ones can be far off."}, "notes": ["The gradients are for atoms at rest. Vzz is the tensor's principal value of largest size. A coupling is the size of eQVzz/h, for the isotope's tabulated quadrupole moment Q (Stone, IAEA, INDC(NDS)-0833, 2021). A site's number counts its element's sites in the structure's order.", "Spin–orbit coupling is left out, which can move the gradients at and beside Ta. In our tests it moved some heavy elements' by next to nothing, and Bi's in Bi₂Se₃ by over half.", "The gradient at Pd is what is left of large parts that cancel. In our repeats of gradients over 0.3 × 10²¹ V/m² that passed our other checks, our DFT code's and VASP's sizes differed by over a quarter at 3 of 36 sites of Pd and 12 of 55 of Pt."], "caution": "Some of these results are doubtful; see the notes after them.", "structure": {"cell": {"a": 3.323, "c": 15.481}, "sites": [["Ta", "2a", 0, 0, 0], ["Ta", "2a", 0, 0, 0.2045], ["Ta", "2a", 0, 0, 0.5991], ["Pd", "2a", 0, 0, 0.7969], ["Ag", "2a", 0, 0, 0.3961]], "relaxed_in": "r²SCAN", "starting_structure": "a guess, made by putting other elements into a known structure and scaling its cell"}, "values": {"sites": {"Ta1": {"Vzz_1e21_V_per_m2": 8.54, "asymmetry": 0.0, "isotope": "181Ta", "quadrupole_coupling_size_MHz": 655, "highest_NQR_line_MHz": 140}, "Ta2": {"Vzz_1e21_V_per_m2": 4.42, "asymmetry": 0.0, "isotope": "181Ta", "quadrupole_coupling_size_MHz": 339, "highest_NQR_line_MHz": 72.6}, "Ta3": {"Vzz_1e21_V_per_m2": 16.9, "asymmetry": 0.0, "isotope": "181Ta", "quadrupole_coupling_size_MHz": 1294, "highest_NQR_line_MHz": 277}, "Pd": {"Vzz_1e21_V_per_m2": -5.91, "asymmetry": 0.0, "Vzz_axis": "along c (towards a neighbouring Ta)", "isotope": "105Pd", "quadrupole_coupling_size_MHz": 94.3, "highest_NQR_line_MHz": 28.3}, "Ag": {"Vzz_1e21_V_per_m2": -2.83, "asymmetry": 0.0}}}, "ground_state": {"method": "r²SCAN", "program": "our DFT code", "energy_above_hull_meV_per_atom": 79, "magnetic_order": "none"}, "notes_on_the_results": {"notes": ["By Löwdin's projections, Pd's d orbitals hold 9.25 electrons, and dxy + dx²−y² − (dxz + dyz)/2 − dz² is +0.03, with z along the axis of Vzz. These counts move charge from anions to cations, so they compare only between sites with like neighbours, and to about 0.03 electron. A positive imbalance makes Vzz more positive, but uneven p orbitals, which aren't counted, often outweigh it.", "At Ta1, Ta2, Ta3 and Ag, a coarser mesh of k-points may change the gradient by up to a quarter, or by 0.04 × 10²¹ V/m² where it is small."]}, "run_times": {"this_property": ["Our DFT code, r²SCAN single point with electric field gradients (5 atoms, 5,400 k-points): 17 s on 16 vCPUs (AMD EPYC).", "Our DFT code, r²SCAN single point with electric field gradients (5 atoms, 2,352 k-points): 30 s on 4 vCPUs (AMD EPYC).", "Our DFT code, r²SCAN single point (5 atoms, 1,125 k-points): 18 s on 4 vCPUs (AMD EPYC).", "Together these used 7.7 vCPU-minutes."]}}